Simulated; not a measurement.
{"formula": "TlMgNpBr6", "space_group": "P-31c", "property": "orbital make-up of the electronic states", "method": {"name": "r²SCAN+U (U = 1 eV on Np), with Löwdin's projections of the states", "program": "dft", "known_error": "We haven't tested it with a U on an f shell, and without a U another choice of orbitals often changes a share by 10 to 60% of itself, and typically moves a centre by 0.1 eV, or by 0.3 for an early metal's d and 0.7 for a metal's p."}, "notes": ["The DFT code projects the states on free atoms' orbitals, made orthogonal by Löwdin's method, and our own script averages over energy, so counts and shares are approximate.", "A shell's centre is the mean energy of the middle 80% of its filled states, over all its element's atoms, and its marks are the means around their 10% and 90% points. Its count includes its share of the bonds, so a formally empty shell has one too.", "Energies are from the valence-band top, and states are counted down to −12 eV, or −17 for Tl 6s, Tl 6p, Np 6d and Br 4p. A shell may have gaps between its marks, so its centre is a mean and needn't be a level. Weight in a distant band can pull a mark far out, and the centre too.", "The U lowers the filled states of the shell that it acts on and raises the empty ones, so these figures depend on its size.", "In reality the 5f states of Np are much changed by spin–orbit coupling and by correlation, which are left out, so their figures are only a rough guide.", "The shares of the highest filled and the lowest empty state are means over any states that are degenerate with them. Those within 0.3 eV can differ, since a flatter band nearby can outweigh that state.", "The rest of the states lies in shells that aren't named, such as most elements' outer s, or in no orbital, as between the atoms. Most metals' empty p shells aren't projected on, so their neighbours' counts and shares take in part of that weight.", "The d shell of Np is wide enough to take in part of the neighbours' states, so its weight in the filled states can be too high.", "These states are calculated without spin–orbit coupling, which would split Br 4p and Tl 6p.", "The remaining notes are on the crystal's structure and ground state.", "The ground state's moments on neptunium are the spins alone, without the orbital moments that spin–orbit coupling brings. The real moments on neptunium, and their order, may be quite different, or they may vanish.", "With spin–orbit coupling a gap in r²SCAN+U is usually too narrow, so it needn't be nearer the real one than the gap without.", "r²SCAN+U can choose the wrong magnetic order, or give one to a crystal that really has none."], "caution": "The crystal's structure or ground state is in some doubt; see the notes after the results.", "values": {"filled_shells": {"Tl 6s": {"electrons_per_atom": 2.0, "centre_eV": -4.13, "lower_mark_eV": -5.1, "upper_mark_eV": -1.3}, "Tl 6p": {"electrons_per_atom": 0.7, "centre_eV": null, "lower_mark_eV": null, "upper_mark_eV": -2.0}, "Np 6d": {"electrons_per_atom": 1.7, "centre_eV": null, "lower_mark_eV": null, "upper_mark_eV": -2.0}, "Np 5f": {"electrons_per_atom": 4.2, "centre_eV": -0.32, "lower_mark_eV": -1.7, "upper_mark_eV": 0.0}, "Br 4p": {"electrons_per_atom": 5.5, "centre_eV": -2.45, "lower_mark_eV": -3.7, "upper_mark_eV": -1.6}}, "shares_within_0.3_eV_of_the_valence_band_top_percent": {"Np 5f": 87, "Br 4p": 11, "the rest": 1}, "shares_within_0.3_eV_of_the_conduction_band_bottom_percent": {"Np 5f": 95, "Br 4p": 2, "Tl 6p": 1, "Np 6d": 1, "the rest": 2}, "shares_of_the_highest_filled_state_percent": {"Np 5f": 79, "Br 4p": 19, "Tl 6s": 1, "the rest": 1}, "shares_of_the_lowest_empty_state_percent": {"Np 5f": 97, "Tl 6p": 1, "Br 4p": 1, "the rest": 1}, "other_spins_edge_below_the_valence_band_top_eV": 0.87, "other_spins_edge_above_the_conduction_band_bottom_eV": 0.75, "top_and_bottom_have_opposite_spins": false}, "structure": {"cell": {"a": 7.287, "c": 14.186}, "sites": [["Tl", "2b", 0, 0, 0], ["Mg", "2c", "1/3", "2/3", 0.25], ["Np", "2d", "2/3", "1/3", 0.25], ["Br", "12i", 0.0227, 0.3803, 0.1382]], "relaxed_in": "r²SCAN+U (U = 1 eV on Np)", "starting_structure": "a calculated one from the Alexandria database"}, "ground_state": {"method": "r²SCAN+U", "program": "dft", "energy_above_hull_meV_per_atom": 42, "magnetic_order": "ferromagnetic", "kind_of_order_is_decided_in_this_method": false}, "notes_on_the_results": {"notes": ["Part of Tl 6p lies far down, among the s bands, which pull its lower mark down to −14.6 eV, and can pull its centre too, which comes out at −4.83 eV, so neither is given as a value.", "Part of Np 6d lies far down, among the s bands, which pull its lower mark down to −14.7 eV, and can pull its centre too, which comes out at −4.52 eV, so neither is given as a value.", "The remaining notes are on the crystal's structure and ground state.", "The magnetic order is undecided, since the lowest states are too close to rank with confidence. The spins lie 7.2 Å or more apart and hardly couple, so they would be paramagnetic at all but the lowest temperatures.", "An order of the f orbitals strains the crystal by up to 0.8% and shifts atoms by up to 0.04 Å, which is averaged out in the structure that is given.", "The electrons with a U may settle in several states, and this is the lowest that a search found in this cell."]}, "run_times": {"this_property": ["r²SCAN+U single point with density of states (18 atoms, 48 k-points, 324-point k-mesh for the density of states, spin-polarised): 2.5 min on 16 vCPUs (Intel Xeon)."]}}